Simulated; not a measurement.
{"formula": "CaFeO2Cl", "space_group": "C2/m", "property": "band gap", "method": {"name": "HSE06, without phonons or spin–orbit coupling", "program": "dft", "known_error": "In our tests on 44 magnetic insulators of 3d metals, HSE06 missed the measured gap, mostly an edge of absorption, by 0.7 eV on average, and was usually too wide."}, "notes": ["Whether the gap is direct is judged in the zone of the magnetic cell, which is twice as large as the crystal's primitive cell and folds its bands.", "Excitations within a partly filled d shell can absorb light far below this gap.", "The remaining notes are on the crystal's structure and ground state.", "r²SCAN+U can choose the wrong magnetic order, or give one to a crystal that really has none."], "values": {"band_gap_eV": 3.72, "gap_type": "indirect", "least_direct_gap_eV": 3.76, "sizes_of_the_largest_moments_within_atomic_spheres_μB": {"Fe": 3.86, "O": 0.11}}, "structure": {"cell": {"a": 10.04, "b": 3.821, "c": 8.719, "beta": 103.37}, "sites": [["Ca", "4i", 0.1091, 0, 0.2932], ["Fe", "4i", 0.3632, 0, 1.0006], ["O", "4i", 0.1827, 0, 0.0536], ["O", "4i", 0.4754, 0, 0.8369], ["Cl", "4i", 0.1642, 0, 0.6256]], "relaxed_in": "r²SCAN+U (U = 2.5 eV on Fe)", "starting_structure": "a measured one from the Crystallography Open Database"}, "ground_state": {"method": "r²SCAN+U", "program": "dft", "energy_above_hull_meV_per_atom": 0, "band_gap_eV": 2.72, "magnetic_order": "antiferromagnetic"}, "run_times": {"this_property": ["HSE06 single point with band energies (20 atoms, 24 k-points, bands at 4 k-points, spin-polarised): 54 s on 16 vCPUs (AMD EPYC)."]}}